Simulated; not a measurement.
{"formula": "K2CuVSe4", "space_group": "Fddd", "property": "orbital make-up of the electronic states", "method": {"name": "r²SCAN+rVV10, with Löwdin's projections of the states", "program": "our DFT code", "known_error": "In our tests on 61 crystals, our DFT code and VASP agreed within 0.05 eV on a centre and 1 point on a share nine times in ten, but another choice of orbitals often changes a share by 10 to 60% of itself, and typically moves a centre by 0.1 eV, or by 0.3 for an early metal's d and 0.7 for a metal's p."}, "notes": ["Our DFT code projects the states on free atoms' orbitals, made orthogonal by Löwdin's method, and our own script averages over energy, so counts and shares are approximate.", "A shell's centre is the mean energy of the middle 80% of its filled states, over all its element's atoms, and its marks are the means around their 10% and 90% points. Its count includes its share of the bonds, so a formally empty shell has one too.", "Energies are from the valence-band top, and states are counted down to −12 eV, or −17 for K 3p, V 3d and Se 4p. A shell may have gaps between its marks, so its centre is a mean and needn't be a level. Weight in a distant band can pull a mark far out, and the centre too.", "The shares of the highest filled and the lowest empty state are means over any states that are degenerate with them. Those within 0.3 eV can differ, since a flatter band nearby can outweigh that state.", "The rest of the states lies in shells that aren't named, such as most elements' outer s, or in no orbital, as between the atoms. Most metals' empty p shells aren't projected on, so their neighbours' counts and shares take in part of that weight.", "These states are calculated without spin–orbit coupling, which would split Se 4p.", "The remaining notes are on the crystal's structure and ground state.", "r²SCAN+rVV10 puts Cu's and Ag's filled d levels too high, so such a compound's gap is typically 0.6 to 1.1 eV too narrow, and can close."], "values": {"filled_shells": {"K 3p": {"electrons_per_atom": 6.0, "centre_eV": -13.72, "lower_mark_eV": -13.8, "upper_mark_eV": -13.5}, "Cu 3d": {"electrons_per_atom": 9.6, "centre_eV": -2.23, "lower_mark_eV": -3.4, "upper_mark_eV": -0.7}, "V 3d": {"electrons_per_atom": 3.8, "centre_eV": -2.36, "lower_mark_eV": -5.1, "upper_mark_eV": -1.1}, "Se 4p": {"electrons_per_atom": 4.7, "centre_eV": -2.4, "lower_mark_eV": -3.9, "upper_mark_eV": -0.5}}, "shares_within_0.3_eV_of_the_valence_band_top_percent": {"Se 4p": 72, "Cu 3d": 23, "V 3d": 2, "the rest": 3}, "shares_within_0.3_eV_of_the_conduction_band_bottom_percent": {"V 3d": 69, "Se 4p": 22, "Cu 3d": 3, "the rest": 6}, "shares_of_the_highest_filled_state_percent": {"Se 4p": 73, "Cu 3d": 23, "V 3d": 1, "the rest": 2}, "shares_of_the_lowest_empty_state_percent": {"V 3d": 74, "Se 4p": 18, "Cu 3d": 1, "the rest": 7}}, "structure": {"origin_choice": 2, "cell": {"a": 5.588, "b": 13.163, "c": 23.234}, "sites": [["K", "16g", 0.125, 0.125, 0.4444], ["Cu", "8a", 0.125, 0.125, 0.125], ["V", "8b", 0.125, 0.125, 0.625], ["Se", "32h", 0.109, 0.2736, 0.9322]], "relaxed_in": "r²SCAN+rVV10", "starting_structure": "a measured one from the Crystallography Open Database"}, "ground_state": {"method": "r²SCAN+rVV10", "program": "our DFT code", "energy_above_hull_meV_per_atom": 0, "magnetic_order": "none"}, "notes_on_the_results": {"notes": ["The highest energy at which K 3p holds most of the states is −13.60 eV, and the next band begins 0.30 eV above that."]}, "run_times": {"this_property": ["Our DFT code, r²SCAN+rVV10 single point with density of states (16 atoms, 5×5×5 k-mesh, 11×11×11 k-mesh for the density of states): 83 s on 16 vCPUs (AMD EPYC)."]}}